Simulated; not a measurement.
{"formula": "Lu2Sn2O7", "space_group": "Fd-3m", "property": "Seebeck coefficient against doping and temperature", "of": {"carriers": "holes"}, "method": {"name": "Boltzmann equation at a constant relaxation time, on HSE06's bands with spin–orbit coupling", "program": "The DFT code and BoltzTraP2 26.3.1", "known_error": "In our only tests with gaps over 1 eV in r²SCAN, on three oxides and TiCoSb, whose gaps reach 2.2 eV, it fell short of all 14 measured coefficients, typically by a third. Our tests had bands that were fitted to HSE06's levels at fewer k-points."}, "notes": ["Each mass is that of one parabolic band with as many holes and the same conductivity or Seebeck coefficient.", "While one sign of carrier conducts, the coefficient depends on how the relaxation time changes with energy, and not on its length. The second set of values has scattering in proportion to the density of states, which in doped crystals missed measurements by more, nearly always falling short, and sometimes had the wrong sign.", "Doping only moves the Fermi level in the static crystal's bands, which is crude at 10²¹ per cm³. Phonon drag and polarons are left out, and whether the crystal can be so doped or so heated isn't calculated.", "The remaining notes are on the crystal's structure and ground state.", "The gap in r²SCAN is typically 20 to 30% too narrow, by our tests."], "caution": "Some of these results are doubtful; see the notes after them.", "structure": {"origin_choice": 2, "cell": {"a": 10.3}, "sites": [["Lu", "16c", 0, 0, 0], ["Sn", "16d", 0.5, 0.5, 0.5], ["O", "8a", 0.125, 0.125, 0.125], ["O", "48f", 0.4098, 0.125, 0.125]], "relaxed_in": "r²SCAN", "starting_structure": "a calculated one from the Materials Project"}, "values": {"net_doping_per_cm3": [1e+18, 1e+19, 1e+20, 1e+21], "seebeck_coefficient_microvolt_per_K": {"300 K": [677, 480, 288, 116], "600 K": [767, 569, 371, 181], "900 K": [814, 616, 418, 224]}, "seebeck_coefficient_with_scattering_by_density_of_states_microvolt_per_K": {"300 K": [576, 380, 206, 75], "600 K": [697, 499, 304, 124], "900 K": [754, 556, 358, 168]}, "conductivity_over_relaxation_time_1e18_per_ohm_m_s": {"300 K": [0.014, 0.14, 1.4, 14], "600 K": [0.013, 0.13, 1.3, 12], "900 K": [0.011, 0.11, 1.1, 10]}, "fermi_level_below_the_valence_band_top_eV": {"300 K": [-0.12, -0.06, 0.0, 0.1], "600 K": [-0.32, -0.2, -0.08, 0.06], "900 K": [-0.54, -0.36, -0.18, 0.01]}, "conductivity_mass_in_electron_masses": {"300 K": [2.0, 2.0, 2.0, 2.0], "600 K": [2.2, 2.2, 2.2, 2.3], "900 K": [2.6, 2.6, 2.6, 2.8]}, "seebeck_mass_in_electron_masses": {"300 K": [4.2, 4.2, 4.3, 4.3], "600 K": [4.2, 4.2, 4.2, 4.1], "900 K": [4.0, 4.0, 4.0, 3.9]}, "highest_power_factor_over_relaxation_time_1e10_W_per_m_K2_s": {"300 K": 20, "600 K": 40, "900 K": 50}, "doping_at_that_power_factor_per_cm3": {"300 K": 7e+20, "600 K": 1e+21, "900 K": 1e+21}, "seebeck_coefficient_at_that_power_factor_microvolt_per_K": {"300 K": 139, "600 K": 181, "900 K": 224}, "gap_of_these_bands_eV": 4.4}, "ground_state": {"method": "r²SCAN", "program": "dft", "energy_above_hull_meV_per_atom": 0, "magnetic_order": "none"}, "notes_on_the_results": {"notes": ["HSE06's levels were calculated at every k-point. A rough fit to them, from r²SCAN's bands, served only to choose the first of those k-points.", "The bands have a gap of 4.40 eV, against a gap of 3.45 eV in r²SCAN with spin–orbit coupling.", "Within 0.3 eV of their top, the valence bands have maxima at Γ (one valley), at Γ (one valley, shared by 2 bands, 0.03 eV lower), at L (4 valleys, 0.25 eV lower) and at L (4 valleys, 0.28 eV lower). Valleys with a barrier of under 15 meV between them count as one. Where two bands cross, the interpolation can make the crossing look like a valley.", "The sums count the calculated bands' states within 1.2 eV of the band edges, with BoltzTraP2's limit on the Fermi function's argument (fd._FD_XMAX) set to 60. For the second set, our script finds the mean squared velocity at each energy in bins of 0.005 meV, on up to eight randomly shifted k-meshes.", "BoltzTraP2 interpolated the bands from 42 k-points that symmetry leaves distinct, and misses further points near the edges by about 6 meV. As a check, the sums were repeated with those further points in the interpolation, with other random shifts. That changes the given tables of Seebeck coefficients and conductivities by 2% or less, with a coefficient's size taken as at least 86 μV/K and at most 500.", "The highest power factor is sought among the dopings of 10¹⁷ to 10²¹ per cm³ that give the coefficient the carriers' own sign, and leave the Fermi level within 0.5 eV of the gap. At 600 and 900 K it is still rising at one of those limits."]}, "run_times": {"this_property": ["r²SCAN+SOC single point with band energies, 5 runs (22 atoms, 4×4×4 k-mesh): from 14 s (bands at 4 k-points) to 33 s (bands at 42 k-points) on 16 vCPUs (AMD EPYC), summing to 1.8 min.", "Gaussian-process model of a hybrid's correction to the bands, 4 runs: 1 to 2 s each on 4 vCPUs (AMD EPYC), summing to 6 s.", "HSE06+SOC single point with band energies, 9 runs (22 atoms, 16 k-points, light settings): from 87 s (bands at 6 k-points) to 11 min (bands at 33 k-points) on 32 vCPUs, summing to 32 min.", "BoltzTraP2, band interpolation and Boltzmann transport, 2 runs (22 atoms, 11 bands): 9 s (42 irreducible k-points) and 9 s (62 irreducible k-points) on 4 vCPUs (AMD EPYC).", "BoltzTraP2, band interpolation and search for valleys (22 atoms, 11 bands, 42 irreducible k-points): 1 s on 4 vCPUs (AMD EPYC).", "Together these used 18 vCPU-hours."]}}